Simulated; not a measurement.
{"series": "The ions of MI(CO)3, in the gas", "what_changes": "the central atom, M", "about": "These values are gathered from the members' own records, and the series may have further members that aren't given here. A pair of members is compared in the methods that have both. The methods disagree on it if two put it in opposite orders, each by more than any stated margin, and it's otherwise too close to tell if one is within that margin. Signs are counted likewise. A percentage is null where the mean size is within the margin. Agreement between methods doesn't show that they're right.", "quantities": [{"quantity": "the vertical ionisation energy, in eV", "methods_and_checks": ["Single points in PySCF, in a triple-zeta basis with diffuse functions (quadruple zeta for CCSD(T)), on ωB97X-D3(BJ) structures, with a shared spin–orbit shift and, unless the value is vertical, zero-point energy. A member may never have been made. The check that follows covers only the members that are marked as within it. On 24 measured vertical ionisation energies of transition metals' compounds (d⁰ and d¹⁰ halides and oxides, metallocenes and two carbonyls), ωB97M-V is off by a mean of 0.22 eV (2.3%), which passes the limit of 5% that was set beforehand, as do its trends."], "members": [{"member": "MnI(CO)3", "note": "The double hybrid lies 0.61 eV outside the other functionals' range for this value. Either side may be wrong, as where one determinant describes a species badly. The quintet of MnI(CO)3 lies too close to its singlet to be sure of its spin.", "ωB97M-V": 8.96, "PBE0-D3(BJ)": 8.93, "r²SCAN-D4": 9.01, "B2GP-PLYP-D3(BJ)": 9.62, "CCSD(T)": 9.08}, {"member": "FeI(CO)3", "note": "The methods disagree on the spin of FeI(CO)3: the quartet is lower in ωB97M-V, by up to 0.02 eV. The relaxed FeI(CO)3 is taken as the doublet in every method.", "ωB97M-V": 8.31, "PBE0-D3(BJ)": 8.32, "r²SCAN-D4": 8.51, "B2GP-PLYP-D3(BJ)": 8.91, "CCSD(T)": 8.43}, {"member": "RuI(CO)3", "ωB97M-V": 8.46, "PBE0-D3(BJ)": 8.46, "r²SCAN-D4": 8.46, "B2GP-PLYP-D3(BJ)": 8.5, "CCSD(T)": 8.45}, {"member": "CoI(CO)3", "note": "The methods disagree on the spin of CoI(CO)3: the singlet is lower in B2GP-PLYP-D3(BJ), by up to 0.24 eV. The relaxed CoI(CO)3 is taken as the triplet in every method. In ωB97M-V, CoI(CO)3⁺ at the neutral's structure is a mixture of spins (⟨S²⟩ is 1.57, against 0.75 for a pure doublet), and no energy is corrected for that.", "ωB97M-V": 8.32, "PBE0-D3(BJ)": 8.45, "r²SCAN-D4": 8.5, "B2GP-PLYP-D3(BJ)": 8.44, "CCSD(T)": 8.39}, {"member": "RhI(CO)3", "ωB97M-V": 8.58, "PBE0-D3(BJ)": 8.62, "r²SCAN-D4": 8.63, "B2GP-PLYP-D3(BJ)": 8.67, "CCSD(T)": 8.61}, {"member": "IrI(CO)3", "ωB97M-V": 8.64, "PBE0-D3(BJ)": 8.66, "r²SCAN-D4": 8.65, "B2GP-PLYP-D3(BJ)": 8.68, "CCSD(T)": 8.65}], "agreement": {"margin": 0.05, "all methods": {"on_each_member's_sign": {"agree": 6, "disagree": 0}, "on_each_pair's_order": {"agree": 9, "disagree": 4, "too_close_to_tell": 2}}, "PBE0-D3(BJ) against ωB97M-V": {"on_each_member's_sign": {"agree": 6, "disagree": 0}, "on_each_pair's_order": {"agree": 12, "disagree": 0, "too_close_to_tell": 3}, "mean_difference": 0.0283, "mean_absolute_difference_as_percent_of_the_mean_size": 0.4, "mean_absolute_difference_in_changes_between_members_as_percent_of_their_mean_size": 21.5}, "r²SCAN-D4 against ωB97M-V": {"on_each_member's_sign": {"agree": 6, "disagree": 0}, "on_each_pair's_order": {"agree": 11, "disagree": 0, "too_close_to_tell": 4}, "mean_difference": 0.0817, "mean_absolute_difference_as_percent_of_the_mean_size": 1.0, "mean_absolute_difference_in_changes_between_members_as_percent_of_their_mean_size": 34.9}, "B2GP-PLYP-D3(BJ) against ωB97M-V": {"on_each_member's_sign": {"agree": 6, "disagree": 0}, "on_each_pair's_order": {"agree": 10, "disagree": 3, "too_close_to_tell": 2}, "mean_difference": 0.258, "mean_absolute_difference_as_percent_of_the_mean_size": 3.0, "mean_absolute_difference_in_changes_between_members_as_percent_of_their_mean_size": 111.1}, "CCSD(T) against ωB97M-V": {"on_each_member's_sign": {"agree": 6, "disagree": 0}, "on_each_pair's_order": {"agree": 12, "disagree": 0, "too_close_to_tell": 3}, "mean_difference": 0.0567, "mean_absolute_difference_as_percent_of_the_mean_size": 0.7, "mean_absolute_difference_in_changes_between_members_as_percent_of_their_mean_size": 23.6}}}, {"quantity": "the adiabatic ionisation energy, in eV", "methods_and_checks": ["Single points in PySCF, in a triple-zeta basis with diffuse functions (quadruple zeta for CCSD(T)), on ωB97X-D3(BJ) structures, with a shared spin–orbit shift and, unless the value is vertical, zero-point energy. A member may never have been made. Each ion has the lowest form that any start reached. Other isomers weren't searched for, and may lie lower. The check that follows covers only the members that are marked as within it. On 23 measured adiabatic ionisation energies of transition metals' compounds (small oxides, carbonyls, Cp compounds and three monofluorides), ωB97M-V is off by a mean of 0.22 eV (2.9%), which passes the limit of 5% that was set beforehand, as do its trends."], "members": [{"member": "MnI(CO)3", "note": "ωB97M-V is 0.53 eV from CCSD(T) for this value, so the main value is unsure. CCSD(T) is unsure, since its triples move it by 1.54 eV for this value. Its own record has more doubts.", "ωB97M-V": 6.71, "PBE0-D3(BJ)": 7.1, "r²SCAN-D4": 8.25, "B2GP-PLYP-D3(BJ)": 7.66, "CCSD(T)": 7.24}, {"member": "FeI(CO)3", "note": "The methods disagree on the spin of FeI(CO)3: the quartet is lower in ωB97M-V, by up to 0.02 eV. The relaxed FeI(CO)3 is taken as the doublet in every method. The methods disagree on the spin of FeI(CO)3⁺: the triplet is lower in r²SCAN-D4, by up to 0.08 eV. The relaxed FeI(CO)3⁺ is taken as the quintet in every method. Its own record has more doubts.", "ωB97M-V": 7.53, "PBE0-D3(BJ)": 7.83, "r²SCAN-D4": 8.54, "B2GP-PLYP-D3(BJ)": 8.51, "CCSD(T)": 7.91}, {"member": "RuI(CO)3", "ωB97M-V": 7.96, "PBE0-D3(BJ)": 7.86, "r²SCAN-D4": 7.75, "B2GP-PLYP-D3(BJ)": 7.78, "CCSD(T)": 7.79}, {"member": "CoI(CO)3", "note": "The methods disagree on the spin of CoI(CO)3: the singlet is lower in B2GP-PLYP-D3(BJ), by up to 0.24 eV. The relaxed CoI(CO)3 is taken as the triplet in every method. The quartet of CoI(CO)3⁺ lies too close to its doublet to be sure of its spin.", "ωB97M-V": 8.27, "PBE0-D3(BJ)": 8.3, "r²SCAN-D4": 8.47, "B2GP-PLYP-D3(BJ)": 8.66, "CCSD(T)": 8.35}, {"member": "RhI(CO)3", "note": "In B2GP-PLYP-D3(BJ) the adiabatic ionisation energy is above the vertical one, by up to 0.10 eV in electronic energy, which a method's own lowest structures and states couldn't give. These are single points on ωB97X-D3(BJ)'s, so at least one of the two values is poor there.", "ωB97M-V": 8.58, "PBE0-D3(BJ)": 8.6, "r²SCAN-D4": 8.62, "B2GP-PLYP-D3(BJ)": 8.91, "CCSD(T)": 8.64}, {"member": "IrI(CO)3", "ωB97M-V": 8.58, "PBE0-D3(BJ)": 8.62, "r²SCAN-D4": 8.64, "B2GP-PLYP-D3(BJ)": 8.77, "CCSD(T)": 8.66}], "agreement": {"margin": 0.05, "all methods": {"on_each_member's_sign": {"agree": 6, "disagree": 0}, "on_each_pair's_order": {"agree": 11, "disagree": 3, "too_close_to_tell": 1}}, "PBE0-D3(BJ) against ωB97M-V": {"on_each_member's_sign": {"agree": 6, "disagree": 0}, "on_each_pair's_order": {"agree": 13, "disagree": 0, "too_close_to_tell": 2}, "mean_difference": 0.113, "mean_absolute_difference_as_percent_of_the_mean_size": 1.8, "mean_absolute_difference_in_changes_between_members_as_percent_of_their_mean_size": 25.8}, "r²SCAN-D4 against ωB97M-V": {"on_each_member's_sign": {"agree": 6, "disagree": 0}, "on_each_pair's_order": {"agree": 11, "disagree": 3, "too_close_to_tell": 1}, "mean_difference": 0.44, "mean_absolute_difference_as_percent_of_the_mean_size": 6.4, "mean_absolute_difference_in_changes_between_members_as_percent_of_their_mean_size": 92.1}, "B2GP-PLYP-D3(BJ) against ωB97M-V": {"on_each_member's_sign": {"agree": 6, "disagree": 0}, "on_each_pair's_order": {"agree": 13, "disagree": 1, "too_close_to_tell": 1}, "mean_difference": 0.443, "mean_absolute_difference_as_percent_of_the_mean_size": 6.3, "mean_absolute_difference_in_changes_between_members_as_percent_of_their_mean_size": 63.5}, "CCSD(T) against ωB97M-V": {"on_each_member's_sign": {"agree": 6, "disagree": 0}, "on_each_pair's_order": {"agree": 13, "disagree": 1, "too_close_to_tell": 1}, "mean_difference": 0.16, "mean_absolute_difference_as_percent_of_the_mean_size": 2.7, "mean_absolute_difference_in_changes_between_members_as_percent_of_their_mean_size": 34.8}}}, {"quantity": "the adiabatic electron affinity, in eV", "methods_and_checks": ["Single points in PySCF, in a triple-zeta basis with diffuse functions (quadruple zeta for CCSD(T)), on ωB97X-D3(BJ) structures, with a shared spin–orbit shift and, unless the value is vertical, zero-point energy. A member may never have been made. Each ion has the lowest form that any start reached. Other isomers weren't searched for, and may lie lower. The check that follows covers only the members that are marked as within it. On 36 measured adiabatic electron affinities of transition metals' compounds (mostly oxides and carbonyls, with only two halides), ωB97M-V is off by a mean of 0.20 eV (9.8%), which passes the limit of 12% that was set beforehand, as do its trends."], "members": [{"member": "MnI(CO)3", "note": "The quintet of MnI(CO)3 lies too close to its singlet to be sure of its spin. In the reference determinant of CCSD(T), MnI(CO)3⁻ is a mixture of spins (⟨S²⟩ is 1.17, against 0.75 for a pure doublet), which makes CCSD(T) and B2GP-PLYP-D3(BJ) less sure.", "ωB97M-V": 2.07, "PBE0-D3(BJ)": 2.31, "r²SCAN-D4": 2.42, "B2GP-PLYP-D3(BJ)": 1.64, "CCSD(T)": 2.23}, {"member": "FeI(CO)3", "note": "The methods disagree on the spin of FeI(CO)3: the quartet is lower in ωB97M-V, by up to 0.02 eV. The relaxed FeI(CO)3 is taken as the doublet in every method. The methods disagree on the spin of FeI(CO)3⁻: the singlet is lower in B2GP-PLYP-D3(BJ), by up to 0.92 eV. The relaxed FeI(CO)3⁻ is taken as the triplet in every method. Its own record has more doubts.", "ωB97M-V": 2.59, "PBE0-D3(BJ)": 2.75, "r²SCAN-D4": 3.0, "B2GP-PLYP-D3(BJ)": 2.1, "CCSD(T)": 2.81}, {"member": "RuI(CO)3", "note": "ωB97M-V is 0.37 eV from CCSD(T) for this value, so the main value is unsure.", "ωB97M-V": 2.64, "PBE0-D3(BJ)": 2.83, "r²SCAN-D4": 3.02, "B2GP-PLYP-D3(BJ)": 3.29, "CCSD(T)": 3.01}, {"member": "CoI(CO)3", "note": "The methods disagree on the spin of CoI(CO)3: the singlet is lower in B2GP-PLYP-D3(BJ), by up to 0.24 eV. The relaxed CoI(CO)3 is taken as the triplet in every method. ωB97M-V is 0.47 eV from CCSD(T) for this value, so the main value is unsure. Its own record has more doubts.", "ωB97M-V": 1.92, "PBE0-D3(BJ)": 2.15, "r²SCAN-D4": 2.6, "B2GP-PLYP-D3(BJ)": 1.92, "CCSD(T)": 2.39}, {"member": "RhI(CO)3", "ωB97M-V": 1.63, "PBE0-D3(BJ)": 1.8, "r²SCAN-D4": 2.0, "B2GP-PLYP-D3(BJ)": 1.86, "CCSD(T)": 1.68}, {"member": "IrI(CO)3", "ωB97M-V": 1.71, "PBE0-D3(BJ)": 1.88, "r²SCAN-D4": 2.02, "B2GP-PLYP-D3(BJ)": 1.8, "CCSD(T)": 1.7}], "agreement": {"margin": 0.05, "all methods": {"on_each_member's_sign": {"agree": 6, "disagree": 0}, "on_each_pair's_order": {"agree": 10, "disagree": 4, "too_close_to_tell": 1}}, "PBE0-D3(BJ) against ωB97M-V": {"on_each_member's_sign": {"agree": 6, "disagree": 0}, "on_each_pair's_order": {"agree": 14, "disagree": 0, "too_close_to_tell": 1}, "mean_difference": 0.193, "mean_absolute_difference_as_percent_of_the_mean_size": 9.2, "mean_absolute_difference_in_changes_between_members_as_percent_of_their_mean_size": 7.7}, "r²SCAN-D4 against ωB97M-V": {"on_each_member's_sign": {"agree": 6, "disagree": 0}, "on_each_pair's_order": {"agree": 12, "disagree": 1, "too_close_to_tell": 2}, "mean_difference": 0.417, "mean_absolute_difference_as_percent_of_the_mean_size": 19.9, "mean_absolute_difference_in_changes_between_members_as_percent_of_their_mean_size": 26.0}, "B2GP-PLYP-D3(BJ) against ωB97M-V": {"on_each_member's_sign": {"agree": 6, "disagree": 0}, "on_each_pair's_order": {"agree": 10, "disagree": 4, "too_close_to_tell": 1}, "mean_difference": 0.00833, "mean_absolute_difference_as_percent_of_the_mean_size": 15.0, "mean_absolute_difference_in_changes_between_members_as_percent_of_their_mean_size": 99.1}, "CCSD(T) against ωB97M-V": {"on_each_member's_sign": {"agree": 6, "disagree": 0}, "on_each_pair's_order": {"agree": 12, "disagree": 1, "too_close_to_tell": 2}, "mean_difference": 0.21, "mean_absolute_difference_as_percent_of_the_mean_size": 10.2, "mean_absolute_difference_in_changes_between_members_as_percent_of_their_mean_size": 43.6}}}, {"quantity": "the peak of the total cross section for ionisation by electrons, in Å²", "methods_and_checks": ["The binary-encounter-Bethe (BEB) model, on PySCF's Hartree–Fock orbitals with its threshold moved to DFT's ionisation energy, or on G₀W₀'s levels from ωB97X-D3(BJ). Both have core potentials beyond Ne. On 1 measured peak cross section of a transition metal's compound, BEB on Hartree–Fock's levels is off by 0.30 Å² (2.0%), but that is too few to judge."], "members": [{"member": "MnI(CO)3", "note": "The quintet of MnI(CO)3 lies too close to its singlet to be sure of its spin.", "BEB on Hartree–Fock's levels": 15.7, "BEB on G₀W₀'s levels": 17.1}, {"member": "FeI(CO)3", "note": "The methods disagree on the spin of FeI(CO)3: the quartet is lower in ωB97M-V, by up to 0.02 eV. The relaxed FeI(CO)3 is taken as the doublet in every method.", "BEB on Hartree–Fock's levels": 15.7, "BEB on G₀W₀'s levels": 17.7}, {"member": "RuI(CO)3", "BEB on Hartree–Fock's levels": 17.4, "BEB on G₀W₀'s levels": 20.1}, {"member": "CoI(CO)3", "note": "The methods disagree on the spin of CoI(CO)3: the singlet is lower in B2GP-PLYP-D3(BJ), by up to 0.24 eV. The relaxed CoI(CO)3 is taken as the triplet in every method.", "BEB on Hartree–Fock's levels": 15.7, "BEB on G₀W₀'s levels": 17.4}, {"member": "RhI(CO)3", "BEB on Hartree–Fock's levels": 17.4, "BEB on G₀W₀'s levels": 20.1}, {"member": "IrI(CO)3", "BEB on Hartree–Fock's levels": 17.6, "BEB on G₀W₀'s levels": 20.5}], "agreement": {"BEB on G₀W₀'s levels against BEB on Hartree–Fock's levels": {"on_each_member's_sign": {"agree": 6, "disagree": 0}, "on_each_pair's_order": {"agree": 11, "disagree": 0, "too_close_to_tell": 4}, "mean_difference": 2.23, "mean_absolute_difference_as_percent_of_the_mean_size": 13.5, "mean_absolute_difference_in_changes_between_members_as_percent_of_their_mean_size": 68.7}}}, {"quantity": "the mean static electronic polarisability, in Å³", "methods_and_checks": ["ωB97M-V without its VV10 term, in PySCF, with all electrons in x2c-TZVPPall and diffuse functions. The polarisability is the electronic part alone, from the dipole in small static fields. The check that follows covers only the members that are marked as within it. On 16 measured polarisabilities (of hydrides, halides, three metallocenes and OsO4), ωB97M-V is off by a mean of 0.31 Å³ (3.6%), which passes the limit of 6% that was set beforehand, as do its trends."], "members": [{"member": "MnI(CO)3", "note": "The quintet of MnI(CO)3 lies too close to its singlet to be sure of its spin.", "ωB97M-V": 16.7}, {"member": "FeI(CO)3", "note": "The methods disagree on the spin of FeI(CO)3: the quartet is lower in ωB97M-V, by up to 0.02 eV. The relaxed FeI(CO)3 is taken as the doublet in every method.", "ωB97M-V": 16.7}, {"member": "RuI(CO)3", "ωB97M-V": 17.9}, {"member": "CoI(CO)3", "note": "The methods disagree on the spin of CoI(CO)3: the singlet is lower in B2GP-PLYP-D3(BJ), by up to 0.24 eV. The relaxed CoI(CO)3 is taken as the triplet in every method.", "ωB97M-V": 16.5}, {"member": "RhI(CO)3", "ωB97M-V": 17.3}, {"member": "IrI(CO)3", "ωB97M-V": 17.8}]}]}